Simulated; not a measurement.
{"formula": "Sr4SnN4", "space_group": "P-1", "property": "orbital make-up of the electronic states", "method": {"name": "r²SCAN, with Löwdin's projections of the states", "program": "our DFT code", "known_error": "In our tests on 61 crystals, our DFT code and VASP agreed within 0.05 eV on a centre and 1 point on a share nine times in ten, but another choice of orbitals often changes a share by 10 to 60% of itself, and typically moves a centre by 0.1 eV, or by 0.3 for an early metal's d and 0.7 for a metal's p."}, "notes": ["Our DFT code projects the states on free atoms' orbitals, made orthogonal by Löwdin's method, and our own script averages over energy, so counts and shares are approximate.", "A shell's centre is the mean energy of the middle 80% of its filled states, over all its element's atoms, and its marks are the means around their 10% and 90% points. Its count includes its share of the bonds, so a formally empty shell has one too.", "What a shell has below the lowest energy that is counted, as in the 2s bands of N, O and F, is left out, so its count can be short.", "Energies are from the valence-band top, and states are counted down to −12 eV, or −17 for Sn 5s. A shell may have gaps between its marks, so its centre is a mean and needn't be a level. Weight in a distant band can pull a mark far out, and the centre too.", "The shares of the highest filled and the lowest empty state are means over any states that are degenerate with them. Those within 0.3 eV can differ, since a flatter band nearby can outweigh that state.", "The empty d shell of Sr is projected on for the shares, and not for the counts.", "The d shell of Sr is wide enough to take in part of the neighbours' states, so its weight in the filled states can be too high.", "These states are calculated without spin–orbit coupling, which would split Sn 5p."], "caution": "Some of these results are doubtful; see the notes after them.", "values": {"filled_shells": {"Sn 5s": {"electrons_per_atom": 1.1, "centre_eV": -7.53, "lower_mark_eV": -13.2, "upper_mark_eV": -5.2}, "Sn 5p": {"electrons_per_atom": 1.5, "centre_eV": -2.57, "lower_mark_eV": -7.3, "upper_mark_eV": -2.1}, "N 2p": {"electrons_per_atom": 4.6, "centre_eV": -1.18, "lower_mark_eV": -3.1, "upper_mark_eV": -0.3}}, "shares_within_0.3_eV_of_the_valence_band_top_percent": {"N 2p": 86, "Sr 4d": 9, "the rest": 5}, "shares_within_0.3_eV_of_the_conduction_band_bottom_percent": {"Sr 4d": 19, "N 2p": 14, "Sn 5s": 1, "Sn 5p": 1, "the rest": 64}, "shares_of_the_highest_filled_state_percent": {"N 2p": 91, "Sr 4d": 4, "the rest": 5}, "shares_of_the_lowest_empty_state_percent": {"Sr 4d": 18, "N 2p": 8, "Sn 5s": 1, "Sn 5p": 1, "the rest": 72}}, "structure": {"cell": {"a": 6.413, "b": 6.499, "c": 9.521, "alpha": 71.56, "beta": 79.43, "gamma": 67.96}, "sites": [["Sr", "2i", 0.225, 0.4287, 0.327], ["Sr", "2i", 0.2293, 0.9573, 0.1092], ["Sr", "2i", 0.2614, 0.7726, 0.5215], ["Sr", "2i", 0.273, 0.5091, 0.932], ["Sn", "2i", 0.2843, 0.1512, 0.7439], ["N", "2i", 0.0212, 0.2983, 0.8927], ["N", "2i", 0.1005, 0.1709, 0.5759], ["N", "2i", 0.4844, 0.3678, 0.6936], ["N", "2i", 0.4924, 0.8213, 0.8638]], "relaxed_in": "r²SCAN", "starting_structure": "a calculated one from the Materials Project"}, "ground_state": {"method": "r²SCAN", "program": "our DFT code", "energy_above_hull_meV_per_atom": 30, "magnetic_order": "none"}, "notes_on_the_results": {"notes": ["The rest of the states lies in shells that aren't named, such as most elements' outer s, or in no orbital, as between the atoms. At the conduction-band bottom it is so large that the named shells are a poor description. Most metals' empty p shells aren't projected on, so their neighbours' counts and shares take in part of that weight.", "The remaining notes are on the crystal's structure and ground state.", "At its size, the gap in r²SCAN is typically 20 to 40% too narrow, by our tests, and can be under half the real one."]}, "run_times": {"this_property": ["Our DFT code, r²SCAN single point with density of states, 2 runs (18 atoms, 75 k-points, 600-point k-mesh for the density of states): 65 to 77 s each on 16 vCPUs (AMD EPYC).", "Of these, the runs added for the analysis of the shells (methods run: r²SCAN) used 17 vCPU-minutes.", "Of these, the runs added for the analysis of the band edges (methods run: r²SCAN) used 21 vCPU-minutes.", "A calculation may also rest on runs that weren't added for it."]}}